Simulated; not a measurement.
{"material": "amorphous SiO₂/largely crystalline HfO₂ with an oxide layer of Sm, at 10.9×10¹⁴ cations/cm²", "family": "thinner and thicker dipole layers between amorphous silica and largely crystalline hafnia", "design": {"dopant": "Sm", "codopant": null, "share": 50, "cations": 12}, "added_cations_1e14_per_cm2": {"Sm": 10.88}, "method": "Learned potentials made this structure. NEP89 quenched the two films, and PET-MAD relaxed them, and then, with every mass set to 25 u, melted the middle of the stack at 5000 K, held it at 3200 K for 4.5 ps, cooled it to 1400 K in 9 ps and then to 100 K, and relaxed it. r²SCAN in our DFT code at 500 eV (PAW, Γ point, dipole correction) then relaxed it for up to 12 steps, towards 0.12 eV/Å. Atoms tagged 0 stayed where the potentials put them, and those tagged 2 moved as one body. The undoped stacks' and crystalline oxides' values were calculated beforehand in our DFT code, with the same PAW files. A threshold shift is the vacuum step of a blank, which is the same stack with a layer of HfO₂, less this stack's. The learned potential is poor for open 4f shells, so it melted Y in place of Sm, and only the DFT relaxation tells the two apart. There Sm is trivalent, with its 4f electrons held in the core, so their levels are left out of the gap. The blank's layer has as many cations as this one. What HSE06 adds to the blank is taken from a blank with eight. No cell was tested for whether bonds still join the silica to the hafnia.", "check_against_measurements": "At this dose the method failed its check. With La, Al and Y, mean shifts from the blank were 0.37 V off, where predicting no shift gives 0.29, though the three came out in the measured order. From the stack with no layer, which wasn't the check's zero, they were 0.20 V off. The measured values were interpolated or scaled from other doses, and the other elements and quantities are unchecked at this one. No measured shift was compared for Sm.", "limits": "There is no silicon channel, gate metal or fixed charge, and the layer was put at the interface by hand. The potentials have no explicit long-range electrostatics. PET-MAD's energies favour large dipoles more than r²SCAN's do, so it probably exaggerates differences between layers. The slab's free faces can set its gap. The melt's height is fixed by an assumed volume for each oxide, which the added thickness mostly repeats.", "note": "This is one small glass. Its step scatters from glass to glass by 0.6 to 1.2 V, depending on the layer, so only the mean of many is a prediction. A state's shares are as our DFT code divides it among the atoms, and another division would give other shares.", "caution": "Some of these results are doubtful; see the notes after them.", "zero_of_the_shifts": "The blank only adds HfO₂ to HfO₂, which should shift nothing, yet its vacuum step lies 0.41 ± 0.05 V from that of the stack with no layer, for an unknown cause. So the zero of these shifts is unsure by about that much, and those from the blank were mostly more negative than the measured ones.", "threshold_shift_of_all_cells_V": {"mean": -0.687, "standard_error": 0.083, "cells": 125, "mean_from_the_stack_with_no_layer": -0.275}, "r2SCAN": {"vacuum_step_hafnia_less_silica_eV": -1.125, "slab_gap_eV": 4.415, "highest_filled_state_shares": {"O": 0.96, "Si": 0.01, "Hf": 0.01, "Sm": 0.03}, "lowest_empty_state_shares": {"O": 0.39, "Si": 0.0, "Hf": 0.59, "Sm": 0.02}, "threshold_shift_V": 0.425, "largest_force_left_eV_per_angstrom": 0.085, "dopants": {"Sm": {"effective_coordination_number": 5.33, "oxygen_bond_angstrom": 2.334, "share_of_its_oxygens_on_Si": 0.48, "share_of_its_oxygens_on_Hf": 0.5}}, "Si_O_Si_bridges": 38, "oxygens_on_one_Si": 20, "O_O_bonds": 0}, "structure_from_the_learned_potentials": {"cell_angstrom": [10.5, 10.5, 31.0], "elements": "O O O O O O Si Si O Si Si O Si Si O O O Si O O O O O Si O Si O O O O O O Si O O Si Si Si O Si O O O O Si O O O Si O O Si Si Si O Si O O O Si O Si O O O Si O O O Si O O O Hf O Hf O O Hf O O O O O Hf Hf O O O O O O Hf O Hf O O O O Hf O O O O O O Hf Hf Hf Hf O O Hf O O O Hf Hf O O O Hf O O O Hf Hf Hf O Hf O O O Hf Hf O O Hf O O O O O Hf Sm O O O Sm O O O O O O Sm O Sm Sm O O O O Sm O Sm O Sm Sm O Sm Sm Sm O", "tags": "010010110101110000001111100001100101110110010101000011100010001111111111211221122212122212112112111122211112121122222122212122222121121112112111111111111111111111111111111111", "positions_angstrom": [[6.141, 8.973, 7.447], [7.114, 5.924, 13.033], [9.391, 1.949, 9.207], [10.166, 5.298, 6.401], [0.827, 7.724, 10.027], [6.963, 2.756, 8.56], [8.334, 3.222, 9.353], [2.17, 8.786, 12.76], [1.742, 6.793, 5.629], [4.568, 8.807, 10.623], [8.683, 5.002, 7.007], [8.606, 0.206, 11.258], [6.601, 5.194, 14.428], [7.211, 9.945, 11.94], [5.403, 3.307, 6.602], [3.148, 7.397, 7.806], [1.824, 9.548, 8.13], [3.17, 6.574, 6.401], [3.683, 3.306, 8.58], [4.172, 9.455, 9.196], [5.932, 9.589, 11.015], [9.612, 2.504, 14.974], [9.41, 6.664, 11.648], [3.977, 3.162, 10.184], [4.657, 7.191, 10.373], [0.199, 6.823, 6.151], [8.494, 9.266, 6.723], [4.538, 7.1, 5.673], [6.724, 8.22, 5.152], [4.865, 1.99, 10.769], [4.216, 2.646, 14.603], [7.877, 6.436, 6.786], [0.592, 8.653, 8.717], [2.49, 3.131, 10.759], [10.077, 9.801, 9.2], [9.02, 0.411, 9.654], [0.498, 6.762, 11.29], [10.322, 7.66, 16.78], [7.638, 0.006, 8.961], [7.807, 6.838, 11.89], [5.043, 5.488, 14.81], [3.407, 5.007, 6.653], [8.854, 4.558, 8.581], [2.351, 4.135, 13.122], [5.357, 8.448, 6.09], [7.01, 6.322, 10.528], [4.016, 9.436, 6.432], [1.787, 1.662, 14.229], [8.147, 7.855, 5.941], [7.968, 3.675, 6.322], [6.979, 1.038, 6.614], [7.304, 10.127, 7.435], [2.661, 3.012, 14.334], [5.51, 5.867, 10.034], [6.827, 0.62, 13.014], [4.506, 4.257, 7.568], [0.11, 7.644, 7.553], [5.345, 5.358, 8.482], [7.662, 5.66, 15.568], [3.329, 9.028, 7.881], [9.567, 7.525, 5.173], [6.842, 2.643, 6.95], [7.969, 3.436, 10.878], [1.424, 7.316, 12.529], [3.504, 8.934, 11.829], [9.62, 1.123, 15.816], [4.908, 4.513, 10.809], [0.203, 2.981, 12.03], [7.684, 8.426, 12.342], [1.458, 3.879, 11.73], [0.736, 8.921, 17.235], [1.178, 9.983, 12.468], [10.322, 3.615, 25.846], [4.72, 0.501, 17.865], [6.909, 7.945, 18.304], [10.32, 10.306, 24.321], [5.07, 9.188, 24.034], [5.336, 3.113, 20.958], [5.102, 6.792, 21.791], [5.069, 6.466, 23.834], [5.071, 3.936, 24.024], [6.818, 3.616, 25.844], [3.005, 2.487, 21.678], [8.57, 9.191, 24.028], [3.291, 9.219, 20.324], [6.82, 5.054, 24.314], [10.322, 6.422, 25.786], [10.318, 1.172, 25.798], [8.256, 5.867, 19.892], [1.569, 9.186, 24.029], [10.262, 5.304, 22.165], [3.413, 5.336, 22.253], [1.569, 7.714, 25.418], [4.316, 0.612, 19.887], [8.583, 6.503, 21.742], [8.571, 3.941, 24.032], [8.944, 9.771, 19.915], [1.682, 5.1, 20.317], [6.779, 5.371, 22.141], [7.887, 6.182, 17.493], [5.078, 1.215, 23.837], [8.57, 6.468, 23.832], [3.317, 8.862, 25.848], [6.687, 0.279, 21.639], [5.678, 10.02, 16.162], [0.764, 3.7, 18.004], [4.842, 1.392, 21.671], [1.57, 2.467, 25.423], [6.988, 9.249, 20.214], [5.069, 7.715, 25.421], [10.379, 0.078, 22.27], [1.521, 10.352, 19.963], [10.322, 5.052, 24.315], [3.32, 6.419, 25.79], [1.574, 6.463, 23.832], [10.318, 8.863, 25.845], [3.32, 10.3, 24.32], [0.181, 8.7, 19.471], [6.819, 6.422, 25.789], [6.82, 8.864, 25.847], [8.571, 1.22, 23.837], [1.589, 6.579, 21.638], [1.572, 3.934, 24.028], [6.664, 0.005, 18.608], [3.321, 3.613, 25.845], [3.321, 5.052, 24.315], [8.569, 7.718, 25.416], [5.072, 2.468, 25.419], [3.322, 1.171, 25.789], [7.365, 9.528, 16.997], [1.566, 1.214, 23.84], [3.276, 7.814, 21.915], [4.785, 5.691, 20.109], [6.82, 10.306, 24.322], [1.509, 1.07, 21.719], [8.086, 0.754, 16.22], [3.86, 9.137, 18.287], [8.57, 2.468, 25.423], [3.439, 3.316, 18.707], [8.355, 3.03, 20.359], [6.824, 1.173, 25.797], [7.14, 7.932, 21.753], [8.874, 4.522, 17.745], [3.436, 4.11, 20.532], [10.431, 1.128, 12.956], [2.599, 8.597, 14.35], [3.294, 10.454, 22.144], [0.172, 1.122, 17.031], [6.185, 1.601, 15.087], [9.925, 7.102, 18.298], [1.065, 5.284, 11.03], [8.769, 8.085, 16.351], [2.238, 4.035, 15.573], [10.285, 7.672, 21.184], [10.153, 10.444, 14.828], [6.35, 2.871, 12.008], [5.146, 8.318, 20.343], [4.701, 7.093, 18.309], [2.744, 6.322, 14.943], [5.561, 2.202, 17.056], [6.749, 3.57, 14.113], [3.442, 6.17, 16.894], [1.945, 7.756, 19.824], [4.299, 4.031, 16.748], [2.974, 0.954, 17.004], [10.104, 4.296, 19.71], [0.484, 6.512, 15.844], [6.729, 4.283, 19.832], [10.404, 4.23, 16.185], [0.428, 2.245, 20.538], [8.782, 1.25, 21.366], [1.619, 1.873, 18.482], [1.751, 10.29, 15.652], [6.1, 5.304, 17.847]]}, "structure_after_r2SCAN": {"cell_angstrom": [10.5, 10.5, 31.0], "elements": "O O O O O O Si Si O Si Si O Si Si O O O Si O O O O O Si O Si O O O O O O Si O O Si Si Si O Si O O O O Si O O O Si O O Si Si Si O Si O O O Si O Si O O O Si O O O Si O O O Hf O Hf O O Hf O O O O O Hf Hf O O O O O O Hf O Hf O O O O Hf O O O O O O Hf Hf Hf Hf O O Hf O O O Hf Hf O O O Hf O O O Hf Hf Hf O Hf O O O Hf Hf O O Hf O O O O O Hf Sm O O O Sm O O O O O O Sm O Sm Sm O O O O Sm O Sm O Sm Sm O Sm Sm Sm O", "tags": "010010110101110000001111100001100101110110010101000011100010001111111111211221122212122212112112111122211112121122222122212122222121121112112111111111111111111111111111111111", "positions_angstrom": [[6.141, 8.973, 7.447], [7.182, 5.914, 13.004], [9.391, 1.949, 9.207], [10.166, 5.298, 6.401], [0.855, 7.711, 10.009], [6.963, 2.756, 8.56], [8.327, 3.222, 9.36], [2.118, 8.817, 12.714], [1.742, 6.793, 5.629], [4.555, 8.83, 10.632], [8.683, 5.002, 7.007], [8.579, 0.194, 11.231], [6.495, 5.342, 14.398], [7.208, 9.945, 11.964], [5.403, 3.307, 6.602], [3.148, 7.397, 7.806], [1.824, 9.548, 8.13], [3.17, 6.574, 6.401], [3.683, 3.306, 8.58], [4.172, 9.455, 9.196], [5.894, 9.639, 11.071], [9.192, 2.27, 14.999], [9.413, 6.667, 11.574], [3.899, 3.162, 10.186], [4.662, 7.215, 10.391], [0.199, 6.823, 6.151], [8.494, 9.266, 6.723], [4.538, 7.1, 5.673], [6.724, 8.22, 5.152], [4.765, 1.998, 10.817], [4.217, 2.58, 14.685], [7.877, 6.436, 6.786], [0.592, 8.653, 8.717], [2.373, 3.088, 10.675], [10.077, 9.801, 9.2], [9.02, 0.41, 9.642], [0.505, 6.754, 11.267], [10.186, 7.565, 16.864], [7.638, 0.006, 8.961], [7.816, 6.833, 11.843], [4.914, 5.668, 14.512], [3.407, 5.007, 6.653], [8.854, 4.558, 8.581], [2.5, 4.033, 13.05], [5.357, 8.448, 6.09], [6.991, 6.297, 10.509], [4.016, 9.436, 6.432], [1.761, 1.582, 14.196], [8.147, 7.855, 5.941], [7.968, 3.675, 6.322], [6.979, 1.038, 6.614], [7.304, 10.127, 7.435], [2.67, 2.906, 14.298], [5.476, 5.87, 10.034], [6.933, 0.606, 13.086], [4.506, 4.257, 7.568], [0.11, 7.644, 7.553], [5.345, 5.358, 8.482], [7.41, 5.885, 15.608], [3.329, 9.028, 7.881], [9.567, 7.525, 5.173], [6.842, 2.643, 6.95], [7.959, 3.414, 10.887], [1.405, 7.315, 12.523], [3.45, 8.963, 11.791], [9.586, 0.967, 15.899], [4.812, 4.536, 10.793], [0.178, 3.074, 12.207], [7.683, 8.416, 12.304], [1.463, 3.86, 11.748], [0.578, 8.838, 17.362], [1.077, 9.949, 12.359], [10.12, 3.517, 25.98], [4.647, 0.475, 18.015], [6.717, 7.855, 18.466], [10.118, 10.207, 24.454], [4.869, 9.089, 24.167], [5.269, 2.957, 21.097], [4.963, 6.668, 21.91], [4.868, 6.367, 23.968], [4.869, 3.837, 24.158], [6.617, 3.518, 25.977], [2.868, 2.375, 21.826], [8.368, 9.092, 24.161], [3.107, 9.141, 20.467], [6.618, 4.956, 24.448], [10.121, 6.323, 25.919], [10.116, 1.074, 25.931], [7.928, 5.645, 19.937], [1.368, 9.087, 24.162], [10.045, 5.146, 22.281], [3.264, 5.244, 22.4], [1.368, 7.615, 25.551], [4.086, 0.567, 20.004], [8.31, 6.225, 21.828], [8.369, 3.842, 24.165], [8.772, 9.553, 19.962], [1.597, 4.968, 20.469], [6.574, 5.255, 22.361], [7.694, 6.138, 17.573], [4.876, 1.116, 23.97], [8.368, 6.37, 23.965], [3.116, 8.763, 25.981], [6.464, 0.094, 21.802], [5.651, 10.09, 16.325], [0.704, 3.723, 18.041], [4.673, 1.275, 21.82], [1.368, 2.368, 25.556], [6.812, 9.071, 20.363], [4.868, 7.616, 25.554], [10.212, -0.05, 22.398], [1.317, 10.217, 20.107], [10.121, 4.954, 24.448], [3.119, 6.32, 25.923], [1.373, 6.364, 23.965], [10.117, 8.764, 25.978], [3.118, 10.201, 24.453], [0.032, 8.533, 19.561], [6.618, 6.324, 25.922], [6.619, 8.765, 25.98], [8.37, 1.122, 23.97], [1.423, 6.458, 21.756], [1.37, 3.835, 24.161], [6.516, -0.056, 18.838], [3.12, 3.515, 25.978], [3.12, 4.953, 24.448], [8.368, 7.62, 25.55], [4.87, 2.37, 25.552], [3.121, 1.073, 25.922], [7.243, 9.437, 17.24], [1.365, 1.115, 23.973], [3.088, 7.704, 22.027], [4.692, 5.556, 20.235], [6.619, 10.207, 24.455], [1.324, 0.969, 21.861], [8.186, 0.572, 16.603], [3.677, 9.178, 18.326], [8.369, 2.369, 25.557], [3.423, 3.297, 18.881], [8.24, 2.832, 20.202], [6.623, 1.075, 25.93], [6.968, 7.752, 21.861], [8.611, 4.397, 17.675], [3.371, 4.02, 20.748], [10.264, 1.075, 12.955], [2.583, 8.64, 14.282], [3.102, 10.337, 22.267], [0.264, 1.259, 16.942], [6.478, 1.716, 15.338], [9.815, 6.907, 18.364], [1.1, 5.281, 11.063], [8.627, 8.05, 16.533], [2.107, 3.936, 15.468], [10.113, 7.432, 21.204], [10.151, 10.323, 14.911], [6.286, 2.892, 12.097], [4.944, 8.239, 20.469], [4.379, 6.987, 18.397], [2.706, 6.256, 14.693], [5.689, 2.285, 17.39], [6.679, 3.71, 14.246], [3.256, 6.101, 16.771], [1.846, 7.631, 19.889], [4.06, 3.911, 16.792], [3.046, 1.161, 17.041], [9.928, 4.295, 19.748], [0.292, 6.464, 15.855], [6.477, 3.761, 19.377], [10.289, 4.109, 16.153], [0.287, 2.174, 20.695], [8.57, 1.147, 21.468], [1.573, 1.848, 18.664], [1.821, 10.239, 15.766], [5.86, 5.308, 17.75]]}, "notes_on_the_results": {"known_limit": "Where our DFT code holds a lanthanide's 4f shell in the core, it uses pslibrary's PAW files with an added f projector. That projector was set by agreement with VASP, so a repeat in VASP isn't wholly independent. "}, "run_times": ["melt and quench of 2 cells with the learned potential PET-MAD, 64 runs (174 atoms): 2,109 to 6,602 s each on 4 vCPUs (AMD EPYC, Intel Xeon).", "r²SCAN relaxation in our DFT code, 126 runs (174 atoms): 210 to 1,578 s each on 16 vCPUs (AMD EPYC, Intel Xeon).", "HSE06 single point in our DFT code, 4 runs (174 atoms): 785 to 1,140 s each on 16 vCPUs (AMD EPYC, Intel Xeon)."]}